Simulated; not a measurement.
{"formula": "SrRhPdBi2", "space_group": "P2_1/m", "property": "surface energy and work function", "of": {"face": "(0 0 1)", "terminations": ["half a plane of Sr, with Bi at 1.34 Å beneath it as cut", "half a plane of Sr, with Pd at 1.37 Å beneath it as cut"]}, "method": {"name": "r²SCAN+rVV10 on a slab", "program": "dft", "known_error": "In our r²SCAN tests, work functions were 0.2 eV too low on average and up to 0.7 (37 faces of 16 crystals), and five elements' mean surface energies within 21% of measurement; compounds' are untested."}, "notes": ["The surface stress is rough: in our test on one face of a metal, it went from 0.8 to 1.9 N/m with the mesh and the thickness.", "The cut leaves half of one plane on each side, and a face that ends in a whole plane can have very different values.", "The cut breaks 17.6 Sr–Bi (3.57 to 3.78 Å), 8.8 Sr–Pd (3.62 to 3.67 Å), 8.8 Sr–Rh (3.23 to 3.84 Å) and 4.4 Pd–Bi (2.71 Å) bonds per nm², for the two new faces together.", "The slab's two sides differ, so its energy and stress are their means, and any pair of numbers is in the order of the terminations.", "The slab is bare and stoichiometric. A learned potential (PET-OMat) chose its cut and starting positions, from which r²SCAN+rVV10 relaxed it, with its middle held. A reconstruction may have been missed, and no other thickness was tried.", "The values leave out spin–orbit coupling."], "structure": {"cell": {"a": 4.847, "b": 4.697, "c": 10.801, "beta": 92.15}, "sites": [["Sr", "2e", 0.2371, 0.25, 0.2377], ["Rh", "2e", 0.8091, 0.25, 1.0014], ["Pd", "2e", 0.26, 0.25, 0.6358], ["Bi", "2e", 0.2913, 0.25, 0.8866], ["Bi", "2e", 0.7503, 0.25, 0.5031]], "relaxed_in": "r²SCAN+rVV10", "starting_structure": "a calculated one, made by putting other elements into a structure from the Materials Project or the Crystallography Open Database and relaxing it with the learned potential PET-OMat", "slab": {"atoms": 20, "thickness_A": 10.8, "surface_cell": {"a": 4.85, "b": 9.39, "gamma": 90.0}}}, "values": {"mean_surface_energy_J_per_m2": 1.02, "work_function_eV": [2.26, 2.4], "mean_tensile_surface_stress_averaged_over_directions_N_per_m": -0.2, "outer_atoms_move_out_from_slab_middle_A": [{"Sr": -0.44}, {"Sr": -0.53}]}, "ground_state": {"method": "r²SCAN+rVV10", "program": "dft", "energy_above_hull_meV_per_atom": 27, "magnetic_order": "none"}, "notes_on_the_results": {"notes": ["Another cut of this face gives 0.98 J/m², as the mean of its two sides."]}, "run_times": {"this_property": ["The learned potential PET-OMat, first guess at the structure, which DFT may not use (10 atoms): 11 s on 4 vCPUs (AMD EPYC).", "The learned potential PET-OMat, screening and relaxations of candidate slabs, 3 runs (at most 112 atoms): from 52 s (1 face) to 5.2 min (15 faces) on 16 vCPUs, summing to 7.1 min.", "r²SCAN+rVV10 relaxation in a fixed cell, 4 runs (cell with vacuum): from 34 s (10 atoms, 64 k-points, 4 steps) to 3.4 min (30 atoms, 32 k-points, 6 steps) on 16 vCPUs (Intel Xeon), summing to 6.2 min.", "r²SCAN+rVV10 single point, 8 runs: from 17 s (10 atoms, 840 k-points) to 2.0 min (20 atoms, 504 k-points) on 16 vCPUs, summing to 7.5 min.", "Together these used 5.6 vCPU-hours.", "These runs were for 4 cuts of its faces together."]}}